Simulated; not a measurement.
{"formula": "Mn3Ir5", "space_group": "Cmmm", "property": "magnetic moments under pressure", "method": {"name": "r²SCAN, from cells of slightly less and more volume with the shape and atoms relaxed, at 0 K", "program": "dft", "known_error": "In our tests of r²SCAN on three strongly magnetic metals, the net moment's fall with pressure was within 12% of the measured one in two of them, but three times too small in YFe₂, and in 29 crystals whose d ln m/d ln V was 1 or more, another meta-GGA found no magnetic order in half, and typically differed by a factor of two in the rest."}, "notes": ["r²SCAN can give V, Cr or Mn moments that are too large, or that the real metal lacks, and may then make it far too soft. In one test, on ten metals in which a third or more of the atoms were of those elements and had at least 1 μB, three bulk moduli were 24 to 43% below the measured ones, and the rest within 18%.", "The values leave out spin–orbit coupling.", "The remaining notes are on the crystal's structure and ground state.", "r²SCAN can give a metal moments that are too large, or that the real one lacks, and can choose the wrong order.", "r²SCAN's large moments on Mn made several metals' volumes over 5% too large in our tests."], "structure": {"cell": {"a": 7.438, "b": 7.696, "c": 3.849}, "sites": [["Mn", "2a", 0, 0, 0], ["Mn", "4j", 0, 0.2565, 0.5], ["Ir", "2b", 0.5, 0, 0], ["Ir", "4e", 0.25, 0.25, 0], ["Ir", "4h", 0.2467, 0, 0.5]], "relaxed_in": "r²SCAN", "starting_structure": "a calculated one from the Alexandria database"}, "values": {"log_moment_slope_with_log_volume": 1.19, "hydrostatic_bulk_modulus_GPa": 247}, "ground_state": {"method": "r²SCAN", "program": "dft", "energy_above_hull_meV_per_atom": 37, "magnetic_order": "ferrimagnetic"}, "notes_on_the_results": {"notes": ["With 2% less and more volume (steps of 0.02 in ln V), and the shape and atoms relaxed, in the same magnetic order, the pressure changes by +5.21 and −4.69 GPa, which is a bulk modulus of 247 GPa. Each 1% of volume changes a by 0.34%, b by 0.31% and c by 0.34%.", "The integral of the spin density's size, which is 1.52 μB per atom, changes by −2.40% when squeezed and by +2.34% when stretched, so d ln m/d ln V is 1.19. The net moment changes by +0.011 and −0.010 μB per formula unit."]}, "run_times": {"this_property": ["r²SCAN relaxation in a fixed cell, 6 runs (8 atoms, 800 k-points, spin-polarised): from 17 s (1 step) to 35 s (4 steps) on 16 vCPUs (AMD EPYC), summing to 2.5 min."]}}